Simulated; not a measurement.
{"step": "SiH2* → SiH* + H*", "face": "NbSi₂(10-12)", "about": "Part of a network of reactions for the thermal atomic layer deposition of NbSi2 on itself. The slab was cut from the crystal at rev-vdW-DF2's lattice (a = 4.810, c = 6.607 Å), and is 7.6 Å thick, with its lowest 52% of atoms held and Si outermost. In rev-vdW-DF2 it had the lowest surface energy, by only 1 to 3%, of 24 endings of 6 low-index faces that aren't polar, each in its smallest cell, at chemical potentials midway between those of the film's equilibria with its two neighbouring solids. In rev-vdW-DF2's tests of this slab with Cl, CO and an adatom, a finer k-mesh than the energies' moved an energy of adsorption by up to 0.006 eV (0.5%), a wider cell (where the site was the same) by 0.01 eV (1.0%), and more held layers by 0.03 eV (2.5%), where the percentages are of those energies' mean size.", "method": "Plane-wave PAW DFT in our DFT code. rev-vdW-DF2 made the structures and vibrations, from starts that learned potentials proposed, and r²SCAN+rVV10, optB88-vdW and RPBE are single points on those structures. optB88-vdW is close kin to rev-vdW-DF2, so their agreement shows little, and RPBE has no dispersion, so it binds large fragments too weakly. A star marks what is adsorbed. Each fragment is alone in its cell on a clean face, where a film that grows is crowded and rough. Energies are electronic, with no zero-point energy unless they say so. The slab is Nb27Si60, with its lowest 45 atoms held, in a cell of 1.53 nm² by 22.5 Å, with a dipole correction. Its k-mesh is 2×2 shifted for structures and 3×3 shifted for energies, which are extrapolated from a Gaussian smearing of 0.2 eV. Each energy had a search for lower electronic states. rev-vdW-DF2's also tested for a magnet, and the other methods have spin only where it found one. Wavenumbers are with the slab held still, so by the reduced mass the stretch of a bond to one of its atoms is too low, by up to about half where that atom is much the lighter. Reactants and products are each at their lowest found, and apart, from runs that aren't among those timed here. Atoms count as bonded within 1.22 times the sum of their covalent radii plus 0.1 Å, and hollows of different stacking aren't told apart.", "search": "The learned potential PET-MAD began 18 scans and 40 guesses with the bonds half made, and refined the lowest, which it also tried at 24 other places. Another learned potential climbed from 32 copies of the lowest tops. DFT tried 2 of the lowest paths, and a lower one may exist. Moves between sites and conformers are taken to be faster than the step. One calculator jumped between all these structures, which is the likely cause of any warning on its trajectory's energy.", "known_errors": ["Against 15 barriers of small molecules on Ru, Rh, Ir and NiAl, derived from measurements (three are those of functionals that match molecular beams, one of them RPBE), the mean absolute error was 0.41 eV (46% of the mean size) in rev-vdW-DF2, 0.50 (55%) in r²SCAN+rVV10, 0.35 (39%) in optB88-vdW and 0.16 (18%) in RPBE. On average rev-vdW-DF2 put the 7 from the gas 0.56 eV (77%) too low, the 5 splittings on the surface 0.29 eV (31%) too low and the 3 recombinations 0.28 eV (22%) too high. In rev-vdW-DF2, 29 differences between them of over 0.2 eV (0.87 on average) were 58% off, and 86% had the right sign. So rev-vdW-DF2 missed our pass mark (0.2 eV and 25%, with differences under 50% off and 85% right in sign). RPBE met it. Trends between faces are barely tested. No measured case had a halogen, a precursor or a large ligand, or was on Mo or a silicide.", "A random 162 steps were searched again on PET-MAD alone, about three times as hard and from another seed. In rev-vdW-DF2 its top was over 0.1 eV lower (about 14% of a typical barrier) in 24, and that much higher in 11. Only 10 of the lower ones were converged saddles that lead to the products, and those were at most 0.5 eV lower.", "As a test of the program alone, VASP made r²SCAN+rVV10 single points on the same structures for 1099 steps of smaller fragments without spin. Its barriers differed from our DFT code's by a mean 0.004 eV (0.6% of their mean size), and by at most 0.03."], "outcome": "The top is a saddle that was converged on DFT's forces, with a negative curvature along its mode. DFT relaxations from its two sides gave the structures before and after it. Those could stop at 0.05 eV/Å, so either may be a shelf and no true minimum.", "top_above_the_reactants_eV": {"rev-vdW-DF2": 0.03, "r²SCAN+rVV10": 0.01, "optB88-vdW": 0.04, "RPBE": 0.08, "range": "0.07 eV, of values near zero (0.03 eV without RPBE)"}, "reaction_energy_eV": {"rev-vdW-DF2": -0.38, "r²SCAN+rVV10": -0.47, "optB88-vdW": -0.39, "RPBE": -0.31, "range": "0.16 eV, 41% of their mean size (0.09 eV without RPBE)", "signs": "agree"}, "rates": {"about": "By transition-state theory, at kT/h over the highest in free energy of the top and the two sides, with no tunnelling, diffusion or count of equivalent paths. Where two fragments meet, a constant is per site, and is to be multiplied by both coverages. The adsorbate's atoms vibrate harmonically on a rigid slab, with imaginary modes and those under 50 cm⁻¹ raised to that, which understates the entropy of what is loosely bound.", "°C": [200, 300, 400], "forward": {"rev-vdW-DF2_zero_point_change_to_the_top_eV": -0.06, "rev-vdW-DF2_prefactor_over_the_top_at_300_°C_per_s": "8.9e+12", "log10_rate_constant_per_s": {"rev-vdW-DF2": [13.0, 13.1, 13.1], "r²SCAN+rVV10": [13.0, 13.1, 13.1], "optB88-vdW": [13.0, 13.1, 13.1], "RPBE": [12.7, 12.8, 12.8], "range": [0.3, 0.3, 0.3], "range_without_RPBE": [0.0, 0.0, 0.0]}}, "backward": {"rev-vdW-DF2_zero_point_change_to_the_top_eV": -0.05, "rev-vdW-DF2_prefactor_over_the_top_at_300_°C_per_s": "9.9e+12", "log10_rate_constant_per_s": {"rev-vdW-DF2": [8.9, 9.7, 10.3], "r²SCAN+rVV10": [8.0, 8.9, 9.6], "optB88-vdW": [8.8, 9.6, 10.2], "RPBE": [9.3, 10.0, 10.5], "range": [1.3, 1.1, 0.9], "range_without_RPBE": [0.9, 0.8, 0.7]}}}, "in_rev-vdW-DF2": {"apart": {"SiH2*": "Si to 2 Nb and 2 Si; H to 1 Nb", "H*": "H to 1 Nb and 1 Si", "SiH*": "Si to 2 Nb and 2 Si"}, "along_the_path": {"before": {"eV_against_the_top_on_the_structures_mesh": -0.03, "parting_Si1–H3_Å": 1.74, "bonded": "Si to 2 Nb and 2 Si; H to 1 Nb"}, "top": {"eV_against_the_top_on_the_structures_mesh": 0.0, "parting_Si1–H3_Å": 1.97, "bonded": "Si to 2 Nb and 2 Si; H to 1 Nb"}, "after": {"eV_against_the_top_on_the_structures_mesh": -0.17, "parting_Si1–H3_Å": 2.75, "bonded": "Si to 2 Nb and 2 Si; H to 1 Nb and 1 Si"}}, "at_the_top": {"bonds_to_the_slab_Å": {"Si1–Si(s)": [2.52, 2.53], "Si1–Nb(s)": [2.59, 2.64], "H3–Nb(s)": [1.91]}, "own_bonds_Å": {"Si1–H2": 1.5}, "bader_charge_e": -0.4, "bader_charges_e": {"Si1": 0.63, "H2": -0.61, "H3": -0.42}, "work_function_eV": {"clean": 4.98, "with_it": 4.91}, "d_band_centre_of_the_bonded_atoms_when_clean_eV": 0.6, "largest_move_of_a_slab_atom_Å": 0.12, "wavenumbers_cm-1": "422i 154 239 302 491 618 690 1375 2125", "structure_Å": "Si1 0.00 0.00 0.47; H2 -0.26 0.03 1.94; H3 0.64 -1.85 0.58; Nb(s) -1.67 -0.34 -1.54; Nb(s) 1.34 -1.50 -1.16; Si(s) -0.75 2.16 -0.62; Si(s) 2.16 0.99 -0.39"}}, "run_times": ["a search for a fragment's poses with the learned potential PET-MAD (90 atoms): 130 s on 16 vCPUs (AMD EPYC).", "a search for a step's saddles with the learned potential PET-MAD (90 atoms): 390 s on 16 vCPUs (AMD EPYC).", "rev-vdW-DF2 search for a saddle and its ends in our DFT code, with the learned potential PET-MAD choosing the steps (90 atoms): 431 s on 16 vCPUs (AMD EPYC).", "rev-vdW-DF2 relaxation of a slab in our DFT code (87 atoms): 33 s on 16 vCPUs (AMD EPYC).", "rev-vdW-DF2 single point on a slab in our DFT code, with a search for lower electronic states, 3 runs (87 to 90 atoms): 16 to 227 s each on 16 vCPUs (AMD EPYC).", "r²SCAN+rVV10 single point on a slab in our DFT code, with a search for lower electronic states, 2 runs (87 to 90 atoms): 126 to 166 s each on 16 vCPUs (AMD EPYC).", "optB88-vdW single point on a slab in our DFT code, with a search for lower electronic states, 2 runs (87 to 90 atoms): 36 to 50 s each on 16 vCPUs (AMD EPYC).", "RPBE single point on a slab in our DFT code, with a search for lower electronic states, 2 runs (87 to 90 atoms): 31 to 42 s each on 16 vCPUs (AMD EPYC).", "searches for saddles and their ends with a learned potential, and not DFT (90 atoms): 13 s on one shared H100.", "rev-vdW-DF2 force constants of an adsorbate by finite differences in our DFT code (90 atoms): 229 s on 16 vCPUs (AMD EPYC)."]}